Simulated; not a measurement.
{"material": "amorphous Ge₃₆As₂₈Te₂₆S₁₀", "family": "selector and phase-change alloys", "design": {"base": "Ge", "second": "S", "second_percent": 10, "third": "Te", "third_percent": 26, "fourth": "As", "fourth_percent": 28}, "nominal_atomic_percent": {"As": 28.0, "Ge": 36.0, "S": 10.0, "Te": 26.0}, "method": "One cell of this glass, which learned potentials quenched from the melt and DFT then relaxed. One cell's values scatter about the glass's. The melts were cooled under a load, which was chosen to bring six trial glasses near their measured densities. So fast a quench leaves more disorder than a real glass has, and the composition may really crystallise or unmix. VASP then calculated the cells in r²SCAN+rVV10 at one k-point, without spin. A learned potential proposes how the ions follow a strain or a field, and directions in which it slides are pinned. That can leave one cell's modulus a fifth too high. The moduli are Voigt's averages, an upper bound. Neighbours are counted within 0.4 Å of the sum of their covalent radii but not across four-membered rings, and their means are over the atoms. The mean bond length averages each kind of bond's median. The formation energy is from the elements' crystals and molecules, with no correction. The electrons' responses are plain r²SCAN's. The spectrum is of independent electrons on a finer mesh, with the empty bands raised by HSE06's shift. Tauc's line is fitted where α is 100,000 to 400,000 per cm. The index is at 1550 nm, from that spectrum alone. The index leaves out the defects' absorption, below the Tauc gap or under 0.25 eV in r²SCAN. A nearly gapless cell's index can be a fifth from the others'.", "check_against_measurements": {"summary": "Against measurements on chalcogenide films and glasses, this method's mean error, and its root-mean-square error in a change, were: density 3% low and 4% (32 cases, and 1 with no value); Young's modulus 14% low and 20% (32 cases); index 7% high and 11% (18 cases); dielectric constant κ 4% high and 24% (8 cases, and 2 with no value); Tauc gap 22% low and 29% (27 cases). Over amorphous materials of all sorts, they were 1% high and 2% for 50 bond lengths, and 1% high and 13% for 53 coordination numbers. Between like materials the Tauc gap did no better than predicting no change. There were too few cases to judge dielectric constant κ. No formation energy or thermal conductivity was compared.", "properties": {"density": {"bar": "met", "least_change_taken_as_resolved": "10%"}, "Young's modulus": {"bar": "missed, with an error in a change of 20%, against a bar of 13% and 44% for predicting no change", "least_change_taken_as_resolved": "22%"}, "refractive index": {"bar": "missed, with an error in a change of 11%, against a bar of 3.5% and 22% for predicting no change", "least_change_taken_as_resolved": "13%"}, "mean bond length": {"bar": "missed, with an error in a change of 2.7% among films, against a bar of 2% and 22% for predicting no change", "least_change_taken_as_resolved": "4%"}, "mean coordination number": {"bar": "missed, with an error in a change of 13% (15% among films), against a bar of 10% and 69% for predicting no change", "least_change_taken_as_resolved": "17%"}}, "failed": {"Tauc gap, between like materials": "an error in a change of 29%, against a bar of 9% and 24% for predicting no change"}}, "atoms_in_the_cell": {"As": 28, "Ge": 36, "S": 10, "Te": 26}, "density_g_per_cm3": 4.988, "youngs_modulus_gpa": 30.418, "mean_coordination": 3.02, "mean_bond_length_angstrom": 2.534, "formation_energy_ev_per_atom": 0.041, "bulk_modulus_gpa": 23.988, "shear_modulus_gpa": 11.802, "failures": [], "structure_from_the_learned_potential": {"cubic_cell_side_angstrom": 14.066, "positions_angstrom": {"As": [[11.01, 13.8, 10.205], [1.33, 2.4, 8.759], [0.489, 5.621, 3.96], [11.387, 3.143, 4.224], [13.406, 2.687, 5.607], [11.54, 13.966, 7.828], [1.732, 2.655, 12.897], [7.238, 5.196, 14.026], [1.712, 9.548, 6.723], [6.319, 0.012, 13.625], [10.08, 4.041, 11.158], [4.964, 4.23, 9.472], [6.036, 2.488, 8.126], [4.755, 1.577, 0.67], [4.812, 2.21, 10.882], [4.777, 5.548, 13.74], [10.607, 6.16, 4.902], [2.794, 3.856, 6.065], [7.933, 12.649, 8.821], [13.26, 3.292, 9.608], [8.776, 0.735, 9.719], [6.093, 12.169, 10.348], [13.251, 0.38, 4.714], [1.807, 6.374, 9.613], [1.516, 0.146, 3.926], [2.524, 0.633, 0.064], [13.466, 2.476, 1.256], [11.949, 1.181, 2.741]], "Ge": [[6.392, 12.994, 6.623], [2.922, 8.078, 8.326], [6.644, 11.252, 3.412], [5.363, 10.16, 0.186], [13.579, 12.468, 8.522], [7.207, 1.93, 4.62], [12.853, 4.364, 2.684], [4.778, 5.217, 5.594], [13.521, 6.975, 13.911], [5.311, 10.395, 8.684], [2.521, 10.509, 2.75], [11.74, 3.944, 13.097], [8.102, 7.109, 12.706], [8.021, 1.042, 12.106], [7.573, 10.494, 11.323], [9.228, 8.797, 0.165], [1.272, 11.283, 12.612], [2.419, 1.628, 10.797], [10.124, 9.111, 2.58], [3.852, 5.249, 2.01], [11.922, 10.549, 11.838], [11.903, 7.486, 10.881], [13.607, 8.376, 6.711], [12.71, 11.441, 4.412], [9.654, 6.406, 10.849], [12.855, 7.222, 4.685], [3.975, 1.775, 6.875], [1.608, 1.762, 2.057], [10.705, 5.737, 7.379], [2.702, 4.433, 8.47], [8.061, 0.617, 1.235], [2.858, 13.647, 7.993], [8.388, 13.028, 3.057], [4.147, 3.257, 13.039], [12.117, 2.286, 7.671], [1.83, 6.663, 2.069]], "S": [[0.992, 13.133, 6.847], [11.298, 8.764, 13.156], [6.802, 10.936, 5.601], [13.02, 5.729, 11.953], [3.16, 3.23, 2.859], [1.127, 5.411, 0.327], [3.461, 9.634, 9.866], [4.229, 11.975, 7.199], [5.485, 5.698, 3.505], [10.199, 3.486, 7.533]], "Te": [[9.885, 10.488, 10.033], [0.109, 9.621, 10.845], [7.122, 4.017, 6.258], [10.597, 11.786, 2.497], [13.265, 6.301, 8.36], [4.928, 0.642, 4.686], [2.318, 9.035, 0.602], [8.544, 6.767, 8.513], [0.633, 12.343, 2.308], [7.759, 2.958, 2.35], [3.15, 8.787, 4.668], [9.029, 0.156, 5.298], [2.457, 13.087, 10.617], [12.997, 12.355, 13.363], [10.1, 0.897, 13.712], [8.115, 11.196, 13.782], [11.23, 5.789, 1.193], [12.849, 9.059, 2.836], [9.208, 8.365, 4.959], [6.095, 8.316, 11.643], [4.519, 12.198, 2.148], [6.504, 8.873, 2.317], [12.765, 1.412, 11.346], [5.196, 7.4, 7.044], [12.064, 10.451, 7.105], [7.605, 3.685, 11.787]]}}, "structure_relaxed_by_dft": {"cubic_cell_side_angstrom": 14.061, "positions_angstrom": {"As": [[10.967, 13.637, 10.201], [1.345, 2.459, 8.836], [0.41, 5.497, 4.026], [11.305, 3.019, 4.182], [13.323, 2.67, 5.631], [11.491, 13.856, 7.847], [1.748, 2.571, 13.008], [7.143, 5.281, 0.112], [1.715, 9.572, 6.515], [6.361, 13.989, 13.67], [10.145, 4.085, 11.281], [5.036, 4.241, 9.544], [6.079, 2.532, 8.132], [4.83, 1.519, 0.725], [4.84, 2.233, 10.949], [4.657, 5.535, 13.827], [10.493, 6.129, 4.871], [2.82, 3.987, 6.108], [8.02, 12.62, 8.794], [13.178, 3.162, 9.67], [8.818, 0.75, 9.794], [6.076, 12.25, 10.296], [13.241, 0.331, 4.821], [1.886, 6.491, 9.592], [1.513, 0.068, 4.122], [2.57, 0.575, 0.196], [13.514, 2.366, 1.323], [11.996, 1.037, 2.772]], "Ge": [[6.272, 12.972, 6.547], [2.968, 8.172, 8.202], [6.556, 11.319, 3.301], [5.151, 10.425, 14.018], [13.562, 12.488, 8.671], [7.257, 2.029, 4.614], [12.811, 4.286, 2.689], [4.815, 5.333, 5.626], [13.634, 6.958, 13.906], [5.343, 10.497, 8.583], [2.616, 10.378, 2.631], [12.014, 4.078, 13.046], [8.003, 7.131, 12.711], [8.088, 0.996, 12.195], [7.499, 10.458, 11.162], [9.368, 8.795, 14.002], [1.191, 11.337, 12.583], [2.447, 1.592, 10.865], [9.972, 9.099, 2.43], [3.692, 5.253, 2.137], [11.758, 10.856, 11.808], [11.859, 7.649, 10.866], [13.662, 8.291, 6.64], [12.4, 11.349, 4.364], [9.641, 6.435, 10.913], [12.765, 7.133, 4.659], [3.962, 1.835, 6.883], [1.65, 1.701, 2.215], [10.764, 5.67, 7.413], [2.762, 4.462, 8.542], [8.097, 0.615, 1.257], [2.955, 13.72, 8.175], [8.362, 13.033, 3.086], [4.148, 3.217, 13.123], [12.046, 2.197, 7.694], [1.672, 6.731, 2.16]], "S": [[0.995, 13.305, 7.106], [11.438, 8.783, 13.05], [6.705, 10.924, 5.471], [13.102, 5.879, 11.843], [3.265, 3.136, 2.978], [1.147, 5.342, 0.342], [3.501, 9.713, 9.76], [4.129, 11.986, 7.11], [5.475, 5.716, 3.501], [10.147, 3.413, 7.582]], "Te": [[9.433, 10.298, 9.376], [0.041, 9.59, 10.942], [7.153, 4.109, 6.286], [10.44, 11.74, 2.208], [13.512, 6.244, 8.329], [5.028, 0.664, 4.695], [2.535, 9.275, 0.211], [8.488, 6.58, 8.559], [0.613, 12.145, 2.642], [7.776, 2.987, 2.293], [3.146, 8.607, 4.555], [9.046, 0.226, 5.309], [2.58, 13.012, 10.846], [13.115, 12.379, 13.636], [10.184, 0.875, 13.801], [8.647, 11.25, 13.395], [11.225, 5.706, 1.078], [12.672, 9.004, 2.753], [9.099, 8.327, 4.824], [5.932, 8.379, 11.757], [4.367, 12.329, 2.212], [6.394, 9.052, 2.013], [12.833, 1.124, 11.296], [5.288, 7.498, 7.111], [12.149, 10.416, 7.101], [7.707, 3.692, 12.002]]}}, "run_times": ["melt and quench on a learned NEP in LAMMPS, and an anneal on PET-MAD-S 1.6, 6 runs (100 atoms): 982 to 1,642 s each on 4 vCPUs (AMD EPYC, Intel Xeon).", "r²SCAN+rVV10 relaxation in VASP, 6 runs (100 atoms): 385 to 1,311 s each on 16 vCPUs (AMD EPYC).", "r²SCAN response to a field in VASP, 4 runs (100 atoms): 1,764 to 3,359 s each on 16 vCPUs (AMD EPYC, Intel Xeon).", "r²SCAN+rVV10 force constants in VASP, 3 runs (100 atoms): 474 to 574 s each on 16 vCPUs (AMD EPYC, Intel Xeon).", "r²SCAN+rVV10 elastic constants in VASP, 6 runs (100 atoms): 469 to 994 s each on 16 vCPUs (AMD EPYC).", "HSE06 levels in VASP, 4 runs (100 atoms): 164 to 187 s each on 16 vCPUs (AMD EPYC, Intel Xeon).", "r²SCAN optical spectrum in VASP, 4 runs (100 atoms): 328 to 698 s each on 16 vCPUs (AMD EPYC, Intel Xeon)."]}